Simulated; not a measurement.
{"formula": "AgCmTe2", "space_group": "P-42_1m", "property": "relaxed structure and formation energy", "method": {"name": "r²SCAN+rVV10", "program": "dft", "known_error": "On compounds of Pa to Cm in our tests, with or without rVV10, it missed over 50 measured formation enthalpies by 0.07 to 0.08 eV per atom and 147 volumes by 2.2% on average."}, "notes": ["DFT took every step of the relaxation. No distortion of lower symmetry was looked for, except any that an order of spins or orbitals brings, so the crystal may be unstable against one.", "The values with spin–orbit coupling rest on a further run, with no atom moved and the spins started along c. All the others leave it out. With Pa to Cm we haven't tested the coupling's effect on the formation energy against measurement, and it can differ much between functionals and between programs.", "The hull is built from a list of measured and predicted phases of these elements, in the same method. Most of those were relaxed by a learned potential and then loosely by DFT, which in a few left the potential's cell as it was.", "In our tests the cohesive energies of 22 transition metals missed by 0.4 eV per atom on average, and a compound carries its elements' errors in proportion.", "In our tests the cohesive energies of Th to Cm missed by up to 1 eV per atom.", "The density takes Cm's mass number as 247.", "Nearly all the compounds of Cm from which the hull is built are copies of like elements' compounds, so a missing competing phase is likelier than usual.", "Curium has no stable isotope, so this crystal is radioactive.", "Its gap is called direct or indirect in the zone of the magnetic cell, which is twice as large as the crystal's primitive cell and folds its bands.", "Without spin–orbit coupling, a narrow gap in r²SCAN+rVV10 of a compound of Sb, Te, Hg or Tl can be too wide as well as too narrow.", "r²SCAN+rVV10 can choose the wrong magnetic order, or give one to a crystal that really has none."], "values": {"formation_energy_eV_per_atom": -0.995, "energy_above_hull_meV_per_atom": 12, "cohesive_energy_eV_per_atom": 4.07, "band_gap_eV": 1.19, "gap_is_direct": false, "least_direct_gap_eV": 1.2, "density_g_per_cm3": 8.34, "volume_Å3_per_atom": 30.36, "magnetic_order": "antiferromagnetic", "kind_of_order_is_decided_in_this_method": true, "net_moment_μB_per_formula_unit": 0.0, "formation_energy_with_spin_orbit_eV_per_atom": -0.973, "band_gap_with_spin_orbit_eV": 1.1, "dimensions_of_bonding": 3, "is_polar": false, "nearest_neighbours_Å": {"Ag–Te": 2.91, "Cm–Te": 3.05}, "neighbours": {"Ag": "4 Te at 2.91 Å and 4 Cm at 3.71 Å [AgTe₄ tetrahedron, angles 102 to 125°]", "Cm": "6 Te (2 at 3.05, 2 at 3.08 and 2 at 3.18 Å) and 4 Ag at 3.71 Å [CmTe₆ octahedron, angles 81 to 98°]", "Te": "2 Ag at 2.91 Å and 3 Cm (1 at 3.05, 1 at 3.08 and 1 at 3.18 Å)"}, "lowest_mixture_of_other_formulas": [{"formula": "Cm2Te3", "space_group": "Pnma", "share_of_atoms": 0.625, "formation_energy_eV_per_atom": -1.562, "structure_is_by_analogy": true}, {"formula": "Ag2Te", "space_group": "P2_1/c", "share_of_atoms": 0.375, "formation_energy_eV_per_atom": -0.081, "structure_is_from": "the Materials Project"}], "energy_above_that_mixture_meV_per_atom": 12}, "structure": {"cell": {"a": 7.184, "c": 4.706}, "sites": [["Ag", "2a", 0, 0, 0], ["Cm", "2c", 0, 0.5, 0.1997], ["Te", "4e", 0.2028, 0.7028, 0.7146]], "relaxed_in": "r²SCAN+rVV10", "before_relaxation": {"source": "a calculated one, made by putting other elements into a structure from the Materials Project or the Crystallography Open Database, with its cell estimated from like compounds, by learned potentials and a fit to DFT's volumes", "space_group": "P-42_1m", "cell": {"a": 7.211, "c": 4.769}, "sites": [["Ag", "2a", 0, 0, 0], ["Cm", "2c", 0, 0.5, 0.1879], ["Te", "4e", 0.204, 0.704, 0.7083]]}}, "notes_on_the_results": {"notes": ["Through its 4 Te, Ag shares edges with 4 Cm, and corners with 4 Ag (Ag–Te–Ag 121°) and 4 Cm. Through its 6 Te, Cm shares edges with 4 Ag and 2 Cm, and corners with 4 Ag and 8 Cm (Cm–Te–Cm 124 to 138°).", "The formation energy is relative to fcc Ag, antiferromagnetic distorted double hcp Cm and trigonal Te.", "Another structure of this formula, one built by analogy with a form of NdAgTe₂, in space group Pnma, lies 8 meV per atom below the crystal. That structure has a formation energy of −1.003 eV per atom and 28.5 Å³ per atom, and is listed with 16 atoms in its primitive cell. On its own mesh of k-points, that structure's gap is 0.6 eV in r²SCAN+rVV10 (a full calculation may find another magnetic order, and a gap that differs by about 1 eV).", "The relaxed crystal is itself among the listed phases, one built by analogy with a form of TbAgTe₂."]}, "run_times": {"relaxation_and_ground_state": ["r²SCAN+rVV10 single point, 10 runs (spin-polarised): from 43 s (8 atoms, 72 k-points, light settings) to 2.5 min (8 atoms, 160 k-points) on 4 vCPUs, summing to 15 min.", "r²SCAN+rVV10 single point, 5 runs (16 atoms, spin-polarised): from 20 s (45 k-points, light settings) to 77 s (96 k-points) on 16 vCPUs, summing to 3.3 min.", "r²SCAN+rVV10 relaxation (8 atoms, 48 k-points, spin-polarised, 6 steps): 3.8 min on 4 vCPUs (Intel Xeon).", "r²SCAN+rVV10 relaxation (8 atoms, 72 k-points, spin-polarised, 2 steps): 69 s on 16 vCPUs (Intel Xeon).", "r²SCAN+rVV10 single point with band energies, 6 runs (16 atoms, spin-polarised): from 48 s (96 k-points, bands at 8 k-points) to 2.4 min (96 k-points, bands at 60 k-points) on 16 vCPUs, summing to 9.0 min.", "r²SCAN+rVV10+SOC single point with band energies (16 atoms, 3×3×3 k-mesh, bands at 9 k-points): 2.8 min on 16 vCPUs (AMD EPYC).", "Together these used 5.6 vCPU-hours."]}}